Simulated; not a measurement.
{"formula": "Cu2Cr3TaS8", "space_group": "R-3m", "property": "effective masses", "method": {"name": "r²SCAN without spin–orbit coupling or phonons, as the bare bands' conductivity masses, averaged over each edge's carriers at 300 K", "program": "The DFT code and BoltzTraP2 26.3.1", "known_error": "Our tests don't cover masses that fail their checks, or that are from a gap under 0.1 eV."}, "notes": ["Carrier masses, by BoltzTraP2 on the DFT code's bands in r²SCAN without spin–orbit coupling, whose gap is 0.06 eV. They are averaged over the carriers in all of a band edge's valleys at 300 K, with one relaxation time. The figures in these notes are only a guide, and aren't given as values.", "The remaining notes are on the crystal's structure and ground state.", "r²SCAN can choose the wrong magnetic order, or give one to a crystal that really has none."], "caution": "Some of these results are doubtful; see the notes after them.", "structure": {"cell": {"a": 7.084, "c": 16.985}, "sites": [["Cu", "6c", 0, 0, 0.3729], ["Cr", "9d", 0.5, 0, 0.5], ["Ta", "3a", 0, 0, 0], ["S", "6c", 0, 0, 0.2408], ["S", "18h", 0.1599, 0.8401, 0.0862]], "relaxed_in": "r²SCAN", "starting_structure": "a calculated one from the Materials Project"}, "values": {"electron_mass_mₑ": null, "hole_mass_mₑ": null}, "ground_state": {"method": "r²SCAN", "program": "dft", "energy_above_hull_meV_per_atom": 0, "magnetic_order": "antiferromagnetic"}, "notes_on_the_results": {"notes": ["Electrons: 0.30 mₑ in the ab plane and 1.64 along c, with a harmonic mean of 0.41. Their density-of-states mass, with all bands and valleys, is 0.41 mₑ. At the edge's own wavevector, the next band of its spin lies 0.25 eV higher. Among the states within 0.1 eV of the edge, that vertical distance falls to about 0.18 eV.", "Holes: 0.64 mₑ in the ab plane and 0.32 along c, with a harmonic mean of 0.48. Their density-of-states mass, with all bands and valleys, is 0.42 mₑ. At the edge's own wavevector, the next band of its spin lies 0.21 eV lower. Among the states within 0.1 eV of the edge, that vertical distance falls to about 0.13 eV.", "The magnetic cell is twice as large as the crystal's primitive cell. That folds the bands, so the next band can be the same one, brought from another wavevector.", "With a gap under 0.1 eV the masses are unsure, since a slight error in the levels could close it, or change a light mass greatly.", "The remaining notes are on the crystal's structure and ground state.", "Calculated moments can open a gap as narrow as this crystal's in one that is really a metal, as r²SCAN's do in TaSe₂, though a real gap may also be wider."]}, "run_times": {"this_property": ["r²SCAN single point with band energies, 6 runs (28 atoms, 242 k-points, spin-polarised): from 29 s (bands at 16 k-points) to 2.9 min (bands at 320 k-points) on 16 vCPUs (AMD EPYC), summing to 9.0 min.", "BoltzTraP2, band interpolation and Boltzmann transport (28 atoms, 14 bands, 253 irreducible k-points): 11 s on 4 vCPUs (AMD EPYC).", "Together these used 2.4 vCPU-hours."]}}